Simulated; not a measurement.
{"material": "amorphous Zr₆₇B₁₉La₁₄", "family": "amorphous metals", "design": {"base": "Zr", "second": "La", "second_percent": 14, "third": "B", "third_percent": 19, "fourth": null, "fourth_percent": 0}, "nominal_atomic_percent": {"B": 19.0, "La": 14.0, "Zr": 67.0}, "method": "One cell of this glass, which learned potentials quenched from the melt and DFT then relaxed. One cell's values scatter about the glass's. So fast a quench leaves more disorder than a real glass has, and the composition may really crystallise or unmix. VASP then calculated the cells in r²SCAN at one k-point, without spin. A cell counts as relaxed if no force is over 0.15 eV/Å. For the moduli, our DFT code relaxed the atoms of this cell further, to a tolerance of 0.01 eV/Å, in r²SCAN at one k-point, at VASP's volume and with spin treated as in VASP. Atoms moved by up to 0.47 Å, so the moduli are of a slightly different structure from the other values'. Our DFT code then relaxed the atoms again under each of six strains, at ±1%. A cell gives no moduli if an atom then moves by over 0.15 Å. One k-point is coarse for a metal, so a finer mesh could move the moduli either way. The moduli are Voigt's averages, an upper bound. Neighbours are counted within the mean of their solid-angle shells (but within 0.4 Å of the sum of their covalent radii for a pair of B or P with B, Si, P or Ge), and their means are over the atoms. The mean bond length averages each kind of bond's median. The formation energy is from the elements' crystals and molecules, whose runs had their own cutoff and k-meshes, with no correction.", "check_against_measurements": {"summary": "Against measurements on amorphous metals, this method's mean error, and its root-mean-square error in a change, were: density 3% high and 9% (31 cases); Young's modulus 9% low and 17% (58 cases, and 2 with no value). Over amorphous materials of all sorts, they were 1% high and 2% for 50 bond lengths, and 1% high and 13% for 53 coordination numbers. No formation energy or thermal conductivity was compared. Magnetisations were compared almost only for alloys rich in Fe, Co and Ni. The spins start parallel, so a dilute alloy can keep a moment here and really be no ferromagnet, as Co₄₅Y₅₅ did, with 0.12 T. Moduli for which DFT relaxed the atoms under strain, as here, weren't compared with measurements. In those that were, a learned potential proposed how the atoms shift, which relaxes them less fully, and so gives stiffer values. So this record's method is probably further below measured moduli, on average, than that comparison shows.", "properties": {"density": {"bar": "missed, with an error in a change of 9%, against a bar of 5.5% and 80% for predicting no change", "least_change_taken_as_resolved": "10%"}, "Young's modulus": {"bar": "unchecked", "least_change_taken_as_resolved": "22%"}}}, "atoms_in_the_cell": {"B": 20, "La": 14, "Zr": 69}, "density_g_per_cm3": 6.265, "youngs_modulus_gpa": 53.376, "mean_coordination": 11.728, "mean_bond_length_angstrom": 3.11, "formation_energy_ev_per_atom": -0.019, "bulk_modulus_gpa": 68.294, "shear_modulus_gpa": 19.484, "failures": [], "structure_from_the_learned_potential": {"cubic_cell_side_angstrom": 13.136, "positions_angstrom": {"B": [[11.018, 10.436, 8.983], [3.923, 8.543, 6.366], [1.049, 5.817, 5.274], [3.206, 6.851, 13.097], [8.577, 9.083, 7.334], [1.67, 7.503, 12.575], [6.6, 4.343, 2.887], [10.872, 6.339, 10.715], [0.646, 2.889, 0.06], [4.411, 8.469, 2.587], [4.129, 0.829, 8.233], [0.599, 0.497, 9.151], [6.97, 12.692, 1.335], [9.168, 1.487, 0.147], [9.669, 2.161, 1.707], [2.801, 0.264, 13.018], [8.915, 1.837, 3.274], [7.699, 4.741, 11.613], [5.841, 7.226, 10.74], [3.393, 0.627, 11.465]], "La": [[12.826, 8.31, 5.239], [9.33, 7.221, 5.436], [10.695, 9.003, 2.943], [12.291, 11.99, 3.447], [1.825, 10.418, 3.187], [12.548, 5.359, 7.771], [10.295, 3.182, 6.24], [4.419, 10.209, 8.374], [1.836, 4.176, 2.978], [12.771, 12.767, 6.675], [11.214, 6.544, 0.469], [2.704, 0.339, 5.268], [8.664, 9.526, 0.543], [4.382, 2.535, 3.729]], "Zr": [[11.982, 2.003, 8.71], [4.367, 5.732, 1.905], [5.737, 5.304, 4.878], [3.009, 9.128, 0.702], [1.341, 6.938, 1.957], [3.231, 7.345, 4.51], [12.105, 5.443, 4.149], [10.379, 10.424, 6.687], [11.402, 1.934, 3.476], [6.612, 7.667, 3.064], [6.319, 8.232, 5.978], [5.629, 7.832, 0.103], [8.167, 12.527, 12.264], [4.602, 6.579, 7.781], [4.833, 10.272, 4.552], [9.567, 12.847, 8.507], [8.793, 10.3, 9.78], [2.014, 7.363, 7.588], [1.991, 2.064, 8.024], [8.322, 7.022, 11.344], [6.169, 9.763, 11.162], [5.012, 5.096, 11.986], [0.151, 6.938, 10.596], [7.849, 2.204, 8.245], [12.212, 12.186, 10.254], [1.801, 4.953, 12.63], [7.121, 7.873, 8.757], [11.701, 1.242, 0.311], [12.252, 3.995, 11.386], [9.262, 0.036, 5.351], [10.967, 11.415, 13.075], [2.584, 12.499, 9.307], [9.57, 3.853, 12.928], [3.742, 11.321, 12.018], [1.2, 1.284, 1.747], [7.224, 2.427, 11.448], [7.817, 5.102, 7.093], [7.418, 11.131, 7.12], [7.283, 5.484, 0.865], [7.178, 2.204, 1.519], [5.788, 10.539, 1.552], [13.081, 9.401, 8.462], [7.312, 2.671, 4.915], [6.098, 12.934, 9.658], [1.323, 9.778, 11.069], [10.278, 7.732, 8.703], [0.325, 2.988, 5.568], [8.014, 10.399, 4.278], [2.792, 4.624, 6.263], [10.109, 1.511, 10.904], [13.089, 9.041, 0.566], [5.644, 0.171, 6.559], [2.087, 10.107, 6.17], [6.605, 13.036, 3.647], [6.408, 4.872, 9.573], [5.455, 0.321, 12.748], [4.248, 2.362, 10.147], [9.077, 4.359, 3.009], [3.453, 7.552, 10.768], [9.245, 12.829, 2.124], [12.191, 3.984, 1.457], [3.897, 12.787, 1.946], [2.346, 4.704, 9.535], [0.876, 11.871, 0.046], [11.299, 9.105, 11.127], [3.596, 2.513, 0.136], [1.171, 1.492, 11.306], [9.521, 4.507, 9.782], [5.087, 2.989, 7.225]]}}, "structure_relaxed_by_dft": {"cubic_cell_side_angstrom": 13.086, "positions_angstrom": {"B": [[11.06, 10.135, 9.111], [3.995, 8.543, 6.381], [1.162, 5.795, 5.205], [3.132, 6.818, 13.044], [8.703, 8.995, 7.452], [1.594, 7.464, 12.528], [6.577, 4.203, 2.923], [10.747, 6.305, 10.844], [0.458, 2.908, 13.015], [4.322, 8.553, 2.539], [3.903, 0.679, 7.944], [0.423, 0.578, 9.107], [7.01, 12.517, 1.423], [9.113, 1.542, 0.113], [9.629, 2.177, 1.684], [2.772, 0.374, 12.988], [8.905, 1.827, 3.282], [7.557, 4.711, 11.583], [5.744, 7.216, 10.646], [3.308, 0.581, 11.424]], "La": [[12.691, 8.107, 5.264], [9.247, 7.245, 5.387], [10.679, 9.374, 3.012], [12.418, 12.121, 3.375], [1.929, 10.364, 3.148], [12.731, 5.286, 7.768], [10.259, 3.764, 6.148], [4.504, 10.239, 8.358], [1.807, 4.18, 2.882], [12.903, 12.764, 6.636], [11.085, 6.566, 0.698], [2.909, 0.192, 5.353], [8.527, 9.259, 0.574], [4.395, 2.579, 3.52]], "Zr": [[11.725, 2.039, 8.575], [4.293, 5.787, 1.901], [5.854, 5.407, 4.787], [2.887, 9.136, 0.6], [1.376, 6.913, 2.0], [3.334, 7.295, 4.495], [12.056, 5.276, 4.168], [10.509, 10.377, 6.816], [11.383, 1.987, 3.447], [6.537, 7.823, 3.046], [6.378, 8.218, 6.025], [5.482, 7.794, 0.086], [8.335, 12.385, 12.254], [4.665, 6.626, 7.786], [4.862, 10.219, 4.579], [9.426, 12.865, 8.384], [8.785, 10.249, 9.757], [2.039, 7.277, 7.532], [1.858, 2.127, 8.029], [8.189, 6.981, 11.388], [6.14, 9.707, 11.163], [4.828, 5.131, 11.926], [0.07, 6.937, 10.664], [7.798, 2.289, 8.182], [12.048, 12.126, 10.138], [1.704, 4.93, 12.585], [7.191, 7.742, 8.781], [11.6, 1.272, 0.276], [12.085, 4.004, 11.259], [9.353, 0.125, 5.264], [11.135, 11.42, 13.082], [2.319, 12.379, 9.224], [9.462, 3.915, 12.862], [3.695, 11.347, 11.92], [1.263, 1.369, 1.552], [7.122, 2.375, 11.465], [7.545, 5.083, 7.141], [7.563, 11.015, 6.925], [7.1, 5.349, 0.918], [7.135, 2.125, 1.516], [5.69, 10.474, 1.486], [0.098, 9.377, 8.517], [7.275, 2.63, 4.912], [6.51, 12.712, 9.729], [1.195, 9.738, 11.116], [10.331, 7.657, 8.707], [0.424, 2.901, 5.497], [7.927, 10.532, 3.955], [2.949, 4.597, 6.131], [9.971, 1.493, 10.849], [13.001, 8.993, 0.658], [5.886, 0.166, 6.759], [2.066, 9.912, 6.107], [6.596, 13.036, 3.701], [6.207, 4.812, 9.628], [5.499, 0.22, 12.662], [4.325, 1.983, 9.944], [9.056, 4.326, 2.955], [3.29, 7.443, 10.684], [9.313, 12.818, 2.079], [12.018, 3.987, 1.44], [3.866, 12.728, 1.923], [2.559, 4.593, 9.589], [1.002, 11.807, 0.077], [11.087, 8.991, 11.287], [3.723, 2.54, 13.062], [1.123, 1.477, 11.249], [9.352, 4.556, 9.718], [4.99, 2.959, 7.202]]}}, "run_times": ["tight r²SCAN relaxation in our DFT code, 6 runs (97 to 103 atoms): 45 to 115 s each on 16 vCPUs (AMD EPYC, Intel Xeon).", "r²SCAN relaxations in our DFT code at a strain of each sign, 18 runs (97 to 103 atoms): 59 to 287 s each on 16 vCPUs (AMD EPYC, Intel Xeon)."]}